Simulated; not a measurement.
{"formula": "MnAlGe", "space_group": "P4/nmm", "property": "vacancy", "of": {"defect": "Mn vacancy", "charge": 0}, "method": {"name": "r²SCAN supercell, relaxed in a fixed cell", "program": "dft", "known_error": "In 25 pure metals the vacancy's energy was 0.3 eV from the measured one on average and up to 1.1 eV off; no alloy or metallic compound was checked, and of magnetic compounds only two oxides, whose O vacancies were 0.3 and 0.9 eV too high."}, "notes": ["It is in a ferromagnetic supercell of 48 atoms that repeats every 9.8 Å.", "In the compound the chemical potential of Mn is at most its element's, and wherever it is lower, the vacancy costs less by as much.", "The remaining notes are on the crystal's structure and ground state.", "r²SCAN can give a metal moments that are too large, or that the real one lacks, and can choose the wrong order."], "structure": {"origin_choice": 2, "cell": {"a": 3.859, "c": 5.981}, "sites": [["Mn", "2a", 0.75, 0.25, 0], ["Al", "2c", 0.25, 0.25, 0.2997], ["Ge", "2c", 0.25, 0.25, 0.7182]], "relaxed_in": "r²SCAN", "starting_structure": "a measured one from the Crystallography Open Database"}, "values": {"formation_energy_with_its_atom_put_in_its_element_eV": 0.81, "the_same_with_no_atom_moved_eV": 0.93, "element_as": "antiferromagnetic δ-Mn (space group Im-3m, lower in r²SCAN than its usual form)", "change_of_net_moment_muB": -1.9}, "ground_state": {"method": "r²SCAN", "program": "dft", "energy_above_hull_meV_per_atom": 20, "magnetic_order": "ferromagnetic"}, "notes_on_the_results": {"notes": ["Relaxing moves the nearest atoms: 4 Ge by 0.05 Å inwards on average; 4 Al by 0.08 Å inwards on average; 4 Mn by 0.01 Å outwards on average.", "A learned potential (PET-OMat) gave DFT its first guess, and found no other low minimum by pushing the atoms around this vacancy."]}, "run_times": {"this_property": ["The learned potential PET-OMat, relaxations of a supercell with a vacancy (47 atoms, 1 defect position): 25 s on 16 vCPUs (AMD EPYC).", "r²SCAN relaxation in a fixed cell, 2 runs (3×3×3 k-mesh, spin-polarised, 4 steps): 49 s (48 atoms) and 55 s (47 atoms) on 16 vCPUs (AMD EPYC).", "r²SCAN single point, 3 runs (spin-polarised): from 8 s (6 atoms, 216 k-points) to 2.1 min (47 atoms, 3×3×3 k-mesh) on 4 vCPUs, summing to 2.6 min.", "r²SCAN single point (47 atoms, 192 k-points, spin-polarised): 2.5 min on 16 vCPUs (AMD EPYC).", "Together these used 85 vCPU-minutes.", "Its runs, timed or not, include those on the perfect crystal, but not any shared ones behind its element's energy."]}}